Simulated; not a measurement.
{"material": "Rh(001) on LiCl(110) (rock salt structure)", "family": "metal films on oxides and halides", "design": {"metal": "Rh(001)", "substrate": "LiCl(110)"}, "interface": "Rh(001) on LiCl(110) (rock salt structure)", "metal_structure": "fcc", "model": "A clean film on a clean face, at 0 K. It is strained to a common cell with at least six of its atoms to a layer, and never to a smaller one or a multiple of that, even where the two lattices match, so it usually meets the face at many different sites. The work of adhesion is the work to part them, or twice the metal's surface energy if that is less. The contact angle follows from it by the Young–Dupré equation.", "method": "r²SCAN+rVV10 with PAW at 450 eV, in the DFT code. The learned potential PET-MAD searched for the face's reconstruction and the film's placing, and DFT relaxed the lowest that it found, with the ceramic's lower half held and the film's outer layers rigid. There is no dipole correction. Each material's crystal and surface energy, and an insulator's band edges, were calculated once beforehand, and aren't among this design's timed runs.", "check_against_measurements": {"summary": "The work of adhesion was compared with published wetting, mostly read at second hand (Harding 1970, Ogino 1973, Li 1992, Gladkikh 2015, and others). Nearly all is of liquid drops, whose works were divided by 0.78, the median ratio of the liquids' measured tensions to the calculated surface energies. On 46 pairs, changes were 0.73 J/m² off, against 0.84 for predicting none, but changes of substrate alone were no better than predicting none, and Fe, Co and Ni on silica came out about 1 J/m² too low. So the least change is supported only for a change of metal. A single contact angle, fitted to all pairs, does better, at 0.60. Pairs that reacted in the laboratory were left out, though some are allowed here, such as Ti on MgO. The angle was not scored, and the height and the barrier are unchecked. Three pairs that were found later, on Y₂O₃ and BaTiO₃, were missed by 0.4 to 0.6 J/m², and leave those figures nearly as they are. Only 16 of the listed crystals were compared, so the rest are unchecked, as are films of Sb, Bi and compounds.", "properties": {"work of adhesion": {"bar": "missed, with an error in a change of 0.73 J/m² where at most 0.45 was allowed, and 73% of signs right where 80% were needed", "least_change_taken_as_resolved": "0.8 J/m²"}}, "failed": {"a work of adhesion's change between two substrates": "an error in a change of 0.68 J/m², against a bar of 0.45 and 0.60 for predicting no change"}}, "work_of_adhesion_J_per_m2": 0.84, "work_to_part_J_per_m2": 0.84, "work_to_part_before_sides_relax_J_per_m2": 0.91, "work_to_part_by_PET_MAD_J_per_m2": 0.47, "given_back_as_sides_relax_J_per_m2": {"film": 0.03, "ceramic": 0.05}, "contact_angle_degrees": 137, "metal_surface_energy_J_per_m2": 3.08, "ceramic_surface_energy_mean_of_both_faces_J_per_m2": 0.5, "first_layer_above_highest_ceramic_atom_angstrom": 2.41, "first_layer_to_nearest_ceramic_atom": {"Rh–Cl": {"least_angstrom": 2.46, "mean_angstrom": 3.03, "film_atoms": 8, "film_atoms_near_the_least": 3, "near_means_within_angstrom": 0.35}, "Rh–Li": {"least_angstrom": 2.67, "mean_angstrom": 3.07, "film_atoms": 8, "film_atoms_near_the_least": 3, "near_means_within_angstrom": 0.35}}, "in_the_top_angstrom_of_a_cell_of_the_bare_face": "1 Cl and 1 Li", "area_angstrom2": 54.7, "film_principal_strains": [0.0057, -0.0518], "angle_as_laid_between_film_shortest_in_plane_bond_and_face_shortest_repeat_degrees": 0.0, "k_mesh": [5, 3, 1], "electron_barrier_with_HSE06_edges_eV": 3.87, "ceramic_HSE06_gap_on_its_mesh_eV": 7.91, "barrier_range_over_the_middle_atoms_eV": 0.32, "barrier_definition": "The bulk's HSE06 conduction edge, lined up on the electrostatic potential at the slab's middle atoms, less the slab's r²SCAN+rVV10 Fermi level. The range is the span of those atoms' line-ups. That span is between single sites of a thin, relaxed slab, and isn't the mean's error. In 173 test designs the innermost atoms alone moved the mean by at most about 0.25 eV.", "bulk_HSE06_and_r2SCAN_edges_seconds_on_16_CPUs": 10, "crystals": ["LiCl is indexed in Fm-3m, with a = 5.080 Å, as DFT relaxed it. It started from the Crystallography Open Database's entry 1010326, which PET-MAD relaxed first."], "structure_relaxed_by_PET_MAD": {"cell_angstrom": [[0.0, 5.08, 0.0], [-10.776, 0.0, 0.0], [0.0, 0.0, 26.384]], "elements": ["Cl", "Cl", "Cl", "Li", "Li", "Li", "Cl", "Cl", "Cl", "Li", "Li", "Li", "Cl", "Cl", "Cl", "Li", "Li", "Li", "Cl", "Cl", "Cl", "Li", "Li", "Li", "Cl", "Cl", "Cl", "Li", "Li", "Li", "Rh", "Rh", "Rh", "Rh", "Rh", "Rh", "Rh", "Rh", "Rh", "Rh", "Rh", "Rh", "Rh", "Rh", "Rh", "Rh", "Rh", "Rh", "Rh", "Rh", "Rh", "Rh", "Rh", "Rh", "Rh", "Rh", "Rh", "Rh", "Rh", "Rh", "Rh", "Rh"], "positions_angstrom": [[-7.192, 2.537, 5.5], [-3.6, 2.537, 5.5], [-0.008, 2.537, 5.5], [-7.189, 5.066, 5.786], [-3.597, 5.066, 5.786], [-0.005, 5.066, 5.786], [-5.394, 5.078, 7.337], [-1.802, 5.078, 7.337], [-8.986, 5.078, 7.337], [-5.405, 2.533, 7.188], [-1.813, 2.533, 7.188], [-8.997, 2.533, 7.188], [-7.184, 2.54, 9.146], [-3.592, 2.54, 9.146], [0.0, 2.54, 9.146], [-7.184, 0.0, 9.146], [-3.592, 0.0, 9.146], [0.0, 0.0, 9.146], [-5.379, -0.003, 10.969], [-1.794, 0.015, 11.007], [-8.992, 0.002, 10.976], [-5.381, 2.538, 10.885], [-1.79, 2.556, 10.91], [-8.989, 2.542, 10.888], [-7.174, 2.505, 12.696], [-3.663, 2.545, 12.736], [0.07, 2.558, 12.748], [-7.19, 4.998, 12.621], [-3.556, 5.029, 12.703], [-0.031, 5.04, 12.724], [-7.102, 5.625, 15.221], [-4.407, 5.623, 15.211], [-1.71, 5.611, 15.181], [-9.789, 5.619, 15.205], [-7.074, 8.183, 15.025], [-4.412, 8.178, 15.071], [-1.705, 8.165, 15.157], [-9.759, 8.172, 15.087], [-8.441, 6.882, 17.072], [-5.757, 6.88, 17.074], [-3.062, 6.889, 17.064], [-0.359, 6.89, 17.062], [-8.453, 4.324, 17.022], [-5.746, 4.32, 17.014], [-3.054, 4.342, 17.059], [-0.366, 4.343, 17.063], [-7.1, 5.617, 18.99], [-4.406, 5.617, 18.99], [-1.712, 5.617, 18.99], [-9.794, 5.617, 18.99], [-7.1, 8.157, 18.99], [-4.406, 8.157, 18.99], [-1.712, 8.157, 18.99], [-9.794, 8.157, 18.99], [-8.447, 6.887, 20.884], [-5.753, 6.887, 20.884], [-3.059, 6.887, 20.884], [-0.365, 6.887, 20.884], [-8.447, 4.347, 20.884], [-5.753, 4.347, 20.884], [-3.059, 4.347, 20.884], [-0.365, 4.347, 20.884]]}, "structure_relaxed_by_DFT": {"cell_angstrom": [[0.0, 5.08, 0.0], [-10.776, 0.0, 0.0], [0.0, 0.0, 26.384]], "elements": ["Cl", "Cl", "Cl", "Li", "Li", "Li", "Cl", "Cl", "Cl", "Li", "Li", "Li", "Cl", "Cl", "Cl", "Li", "Li", "Li", "Cl", "Cl", "Cl", "Li", "Li", "Li", "Cl", "Cl", "Cl", "Li", "Li", "Li", "Rh", "Rh", "Rh", "Rh", "Rh", "Rh", "Rh", "Rh", "Rh", "Rh", "Rh", "Rh", "Rh", "Rh", "Rh", "Rh", "Rh", "Rh", "Rh", "Rh", "Rh", "Rh", "Rh", "Rh", "Rh", "Rh", "Rh", "Rh", "Rh", "Rh", "Rh", "Rh"], "positions_angstrom": [[-7.192, 2.537, 5.5], [-3.6, 2.537, 5.5], [-0.008, 2.537, 5.5], [-7.189, 5.066, 5.786], [-3.597, 5.066, 5.786], [-0.005, 5.066, 5.786], [-5.394, 5.078, 7.337], [-1.802, 5.078, 7.337], [-8.986, 5.078, 7.337], [-5.405, 2.533, 7.188], [-1.813, 2.533, 7.188], [-8.997, 2.533, 7.188], [-7.184, 2.54, 9.146], [-3.592, 2.54, 9.146], [0.0, 2.54, 9.146], [-7.184, 0.0, 9.146], [-3.592, 0.0, 9.146], [0.0, 0.0, 9.146], [-5.377, 0.02, 10.926], [-1.792, 0.036, 10.956], [-8.993, 0.024, 10.931], [-5.383, 2.558, 10.922], [-1.792, 2.575, 10.943], [-8.989, 2.562, 10.928], [-7.176, 2.55, 12.627], [-3.65, 2.595, 12.68], [0.054, 2.611, 12.705], [-7.19, 5.031, 12.562], [-3.554, 5.071, 12.644], [-0.031, 5.085, 12.664], [-7.1, 5.566, 15.173], [-4.403, 5.565, 15.161], [-1.712, 5.564, 15.134], [-9.795, 5.563, 15.155], [-7.094, 8.113, 15.032], [-4.411, 8.11, 15.052], [-1.715, 8.108, 15.131], [-9.78, 8.107, 15.065], [-8.448, 6.834, 17.019], [-5.752, 6.834, 17.018], [-3.059, 6.837, 17.021], [-0.364, 6.836, 17.019], [-8.455, 4.282, 16.995], [-5.746, 4.28, 16.99], [-3.055, 4.292, 17.02], [-0.367, 4.293, 17.022], [-7.1, 5.566, 18.96], [-4.406, 5.566, 18.96], [-1.712, 5.566, 18.96], [-9.794, 5.566, 18.96], [-7.1, 8.106, 18.96], [-4.406, 8.106, 18.96], [-1.712, 8.106, 18.96], [-9.794, 8.106, 18.96], [-8.446, 6.836, 20.855], [-5.752, 6.836, 20.855], [-3.058, 6.836, 20.855], [-0.364, 6.836, 20.855], [-8.446, 4.296, 20.855], [-5.752, 4.296, 20.855], [-3.058, 4.296, 20.855], [-0.364, 4.296, 20.855]]}, "run_times": ["search of a film's placings with PET-MAD (62 atoms): 39 s on 16 vCPUs (AMD EPYC).", "r²SCAN+rVV10 relaxation of a slab, 5 runs (30 to 62 atoms): 22 to 165 s each on 16 vCPUs (AMD EPYC, Intel Xeon).", "r²SCAN+rVV10 levels of a slab (62 atoms): 40 s on 16 vCPUs (AMD EPYC)."]}